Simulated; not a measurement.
{"formula": "Sr2NpO4", "space_group": "Pbam", "property": "effective masses", "method": {"name": "r²SCAN without spin–orbit coupling or phonons, as the bare bands' conductivity masses, averaged over each edge's carriers at 300 K", "program": "The DFT code and BoltzTraP2 26.3.1"}, "notes": ["A carrier's mass is the harmonic mean over directions.", "The distance to the next band is the least at one k-point, among the states within 0.1 eV of the edge.", "A density-of-states mass is that of one band with both spins which would hold as many carriers.", "The moments are held in their order, which a real crystal may have lost at 300 K. Another order, even of nearly the same energy, can halve or double a heavy mass.", "Values are capped at 50 mₑ. A heavier mass is only rough, and the interpolation's noise can make it far too light.", "In reality an actinide's 5f bands are much changed by spin–orbit coupling and by correlation, which are left out, so the figures for any edge that is made of them are only a rough guide.", "Coordinates of k are in the reciprocal axes of the conventional cell.", "The remaining notes are on the crystal's structure and ground state.", "A partly filled 5f shell has several states in r²SCAN, and a calculation can end in one that is up to 0.1 eV per atom above the lowest, with another gap and another ranking of the magnetic orders.", "The ground state's moments on neptunium are the spins alone, without the orbital moments that spin–orbit coupling brings. The real moments on neptunium, and their order, may be quite different, or they may vanish.", "r²SCAN puts the filled 5f levels of neptunium too high and the empty ones too low, so the real gap may be much wider than r²SCAN's, as it was by 1.5 to 2 eV in our tests of three dioxides.", "r²SCAN can choose the wrong magnetic order, or give one to a crystal that really has none."], "caution": "Some of these results are doubtful; see the notes after them.", "values": {"electron_mass_mₑ": 5.8, "electron_masses_by_direction_mₑ": {"along c": 2.5, "along a": 10, "along b": 42}, "electron_density_of_states_mass_mₑ": 7.1, "effective_density_of_conduction_states_at_300_K_per_cm3": 4.7e+20, "conduction_bottom_at": "near k = (0, 0.01, 0.31)", "distance_to_the_next_conduction_band_of_its_spin_eV": 0.0, "distance_to_the_conduction_bottom_of_the_other_spin_eV": 0.56, "hole_mass_mₑ": 11, "hole_masses_by_direction_mₑ": {"along c": 4.5, "along a": 22, "along b": "over 50"}, "hole_density_of_states_mass_mₑ": 6.6, "effective_density_of_valence_states_at_300_K_per_cm3": 4.2e+20, "valence_top_at": "zone-boundary point k = (0, 0, 0.5)", "distance_to_the_next_valence_band_of_its_spin_eV": 0.0, "distance_to_the_valence_top_of_the_other_spin_eV": 2.38}, "structure": {"cell": {"a": 6.118, "b": 10.385, "c": 3.589}, "sites": [["Sr", "4g", 0.0619, 0.3213, 0], ["Np", "2b", 0, 0, 0.5], ["O", "4g", 0.2264, 0.0421, 0], ["O", "4h", 0.1441, 0.8069, 0.5]], "relaxed_in": "r²SCAN", "starting_structure": "a calculated one from the Open Quantum Materials Database"}, "ground_state": {"method": "r²SCAN", "program": "dft", "energy_above_hull_meV_per_atom": 0, "magnetic_order": "ferromagnetic"}, "notes_on_the_results": {"notes": ["Holes, whose edge lies at the zone-boundary point k = (0, 0, 0.5): 4.50 mₑ along c, 22.2 along a and 100 along b, with a harmonic mean of 10.8. Their density-of-states mass, that of one band with both spins which would hold as many carriers as all their valleys do, is 6.56 mₑ. At the edge's own wavevector, the next band of its spin lies 0.03 eV lower. Among the states within 0.1 eV of the edge, that vertical distance falls to zero. The other spin's edge lies about 2.38 eV lower.", "HSE06 puts the conduction bottom at zone-boundary point k = (0.5, 0.5, 0.5), so the electrons' masses may differ from these.", "HSE06 puts the valence top at zone-boundary point k = (0.5, 0.5, 0.5), so the holes' masses may differ from these.", "The gap of these bands, 1.16 eV, is well under HSE06's, 3.21, so their edges may be other states than the real ones, or have other shapes."], "on_the_method": {"known_error": "We have no test on magnets or on bands as narrow as its electrons' and holes', whose masses depend strongly on the functional, and whose real carriers often hop as small polarons."}}, "run_times": {"this_property": ["r²SCAN single point with band energies, 6 runs (14 atoms, 192 k-points, spin-polarised): from 25 s (bands at 1 k-point) to 46 s (bands at 320 k-points) on 16 vCPUs, summing to 4.1 min.", "BoltzTraP2, band interpolation and Boltzmann transport (14 atoms, 13 bands, 483 irreducible k-points): 8 s on 4 vCPUs (Intel Xeon).", "Together these used 66 vCPU-minutes."]}}